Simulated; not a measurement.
{"formula": "BaLaAg2", "space_group": "P2_1/m", "property": "plasma frequency and Fermi velocity", "method": {"name": "r²SCAN", "program": "The DFT code and BoltzTraP2 26.3.1", "known_error": "In our tests on 28 metals, its plasma frequencies missed the measured ones by 13% in the median and were mostly too high, most of all in the magnets Fe and FeSn, at 1.7 and 2.6 times the measured."}, "notes": ["BoltzTraP2 interpolated the bands from 1673 irreducible k-points. The sums over the Fermi surface are at 300 K, without spin–orbit coupling. The plasma frequency is Drude's, unscreened. All electrons are taken to have one mean free path λ, which isn't calculated. Correlations that make electrons heavier are left out."], "caution": "The crystal's structure or ground state is in some doubt; see the notes after the results.", "values": {"plasma_frequency_eV": 2.52, "rms_fermi_velocity_1e5_m_per_s": 2.92, "resistivity_times_mean_free_path_1e-16_ohm_m2": 24.5, "lowest_plasma_frequency_eV": 2.28, "highest_plasma_frequency_eV": 2.87, "resistivity_times_mean_free_path_along_best_axis_1e-16_ohm_m2": 19.6, "resistivity_times_mean_free_path_along_worst_axis_1e-16_ohm_m2": 29.0}, "structure": {"cell": {"a": 6.269, "b": 5.026, "c": 8.093, "beta": 95.95}, "sites": [["Ba", "2e", 0.1357, 0.25, 0.1885], ["La", "2e", 0.3643, 0.25, 0.6748], ["Ag", "2e", 0.6091, 0.25, 0.0471], ["Ag", "2e", 0.8552, 0.25, 0.5226]], "relaxed_in": "r²SCAN", "starting_structure": "a calculated one from the Open Quantum Materials Database"}, "ground_state": {"method": "r²SCAN", "program": "dft", "energy_above_hull_meV_per_atom": 48, "magnetic_order": "none"}, "notes_on_the_results": {"notes": ["The plasma frequency is 2.87 eV along b, 2.36 at 17° from the normal to the bc plane and 2.28 at 17° from c, with a root mean square of 2.52. On their own k-mesh, these sums have 0.90 states per eV and atom at the Fermi level.", "The resistivity times λ is 19.6 × 10⁻¹⁶ Ω m² along b, 27.0 normal to the bc plane and 29.0 along c, with a harmonic mean of 24.5.", "The remaining notes are on the crystal's structure and ground state.", "Another structure of this formula, one from Alexandria in space group P4/mmm, lies 25 meV per atom below the crystal."]}, "run_times": {"this_property": ["r²SCAN single point with band energies, 8 runs (8 atoms, 180 k-points): from 15 s (bands at 93 k-points) to 69 s (bands at 836 k-points) on 16 vCPUs (Intel Xeon), summing to 5.3 min.", "BoltzTraP2, band interpolation and Boltzmann transport, 4 runs (8 atoms, 6 bands): from 4 s (93 irreducible k-points) to 17 s (1,673 irreducible k-points) on 4 vCPUs (AMD EPYC), summing to 30 s.", "Together these used 87 vCPU-minutes."]}}